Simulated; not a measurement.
{"material": "amorphous SiO₂/largely crystalline HfO₂ with an oxide layer of Ba, at 3.6×10¹⁴ cations/cm²", "family": "thinner and thicker dipole layers between amorphous silica and largely crystalline hafnia", "design": {"dopant": "Ba", "codopant": null, "share": 50, "cations": 4}, "added_cations_1e14_per_cm2": {"Ba": 3.63}, "method": "Learned potentials made this structure. NEP89 quenched the two films, and PET-MAD relaxed them, and then, with every mass set to 25 u, melted the middle of the stack at 5000 K, held it at 3200 K for 4.5 ps, cooled it to 1400 K in 9 ps and then to 100 K, and relaxed it. r²SCAN at 500 eV (PAW, Γ point, dipole correction) then relaxed it for up to 12 steps, towards 0.12 eV/Å. Atoms tagged 0 stayed where the potentials put them, and those tagged 2 moved as one body. The undoped stacks' and crystalline oxides' values were calculated beforehand in the DFT code, with the same PAW files. A threshold shift is the vacuum step of a blank, which is the same stack with a layer of HfO₂, less this stack's. The blank's layer has as many cations as this one. What HSE06 adds to the blank is taken from a blank with eight. No cell was tested for whether bonds still join the silica to the hafnia.", "check_against_measurements": "At this dose the method failed its check. With La, Al and Y, mean shifts from the blank were 0.165 V off, where predicting no shift gives 0.166, though the three came out in the measured order. From the stack with no layer, which wasn't the check's zero, they were 0.05 V off. The measured values were interpolated or scaled from other doses, and the other elements and quantities are unchecked at this one. No measured shift was compared for Ba.", "limits": "There is no silicon channel, gate metal or fixed charge, and the layer was put at the interface by hand. The potentials have no explicit long-range electrostatics. PET-MAD's energies favour large dipoles more than r²SCAN's do, so it probably exaggerates differences between layers. The slab's free faces can set its gap. The melt's height is fixed by an assumed volume for each oxide, which the added thickness mostly repeats.", "note": "This is one small glass. Its step scatters from glass to glass by 0.6 to 1.2 V, depending on the layer, so only the mean of many is a prediction. A state's shares are as the DFT code divides it among the atoms, and another division would give other shares.", "zero_of_the_shifts": "The blank only adds HfO₂ to HfO₂, which should shift nothing, yet its vacuum step lies 0.21 ± 0.05 V from that of the stack with no layer, for an unknown cause. So the zero of these shifts is unsure by about that much, and those from the blank were mostly more negative than the measured ones.", "threshold_shift_of_all_cells_V": {"mean": -0.871, "standard_error": 0.087, "cells": 127, "mean_from_the_stack_with_no_layer": -0.658}, "r2SCAN": {"vacuum_step_hafnia_less_silica_eV": -0.72, "slab_gap_eV": 4.325, "highest_filled_state_shares": {"Si": 0.0, "O": 0.94, "Hf": 0.04, "Ba": 0.02}, "lowest_empty_state_shares": {"Si": 0.0, "O": 0.41, "Hf": 0.58, "Ba": 0.0}, "threshold_shift_V": -1.687, "largest_force_left_eV_per_angstrom": 0.105, "dopants": {"Ba": {"effective_coordination_number": 5.32, "oxygen_bond_angstrom": 2.699, "share_of_its_oxygens_on_Si": 0.71, "share_of_its_oxygens_on_Hf": 0.53}}, "Si_O_Si_bridges": 41, "oxygens_on_one_Si": 14, "O_O_bonds": 0}, "structure_from_the_learned_potentials": {"cell_angstrom": [10.5, 10.5, 28.0], "elements": "Si O O O O O Si O O O O O Si Si O Si O O O Si O O O Si O Si Si Si O O Si Si O Si Si Si O O O Si Si O Si O O Si O O O O O Si O Si O O O O Si O Si O Si O O O O O O O O O O O O O O O Hf Hf O O O O O Hf Hf Hf Hf O O O O O O O Hf O Hf Hf O Hf O Hf Hf O O O O O Hf O O O O O O Hf O O O Hf O O Hf Hf O Hf O O Hf O Hf Hf O Hf O O O O O O Hf Hf Ba O O O Ba Ba Ba O", "tags": "11011111001111111000010010000111011000100000100000101010101000101110011111122212122121211121221121222221222111211212211212111112221221221112221111111111", "positions_angstrom": [[0.118, 2.198, 11.789], [0.373, 3.768, 11.526], [5.498, 1.942, 7.86], [5.47, 8.104, 12.078], [3.452, 2.063, 18.913], [3.633, 7.712, 10.122], [2.527, 6.716, 9.499], [2.958, 3.766, 12.64], [8.62, 5.064, 6.76], [3.021, 6.167, 8.066], [4.065, 1.418, 12.656], [6.496, 5.848, 11.215], [4.896, 8.564, 10.61], [5.628, 6.504, 12.484], [6.302, 1.418, 11.442], [7.09, 5.453, 18.106], [8.302, 7.887, 11.303], [2.45, 4.68, 5.857], [6.457, 4.384, 8.089], [3.416, 8.642, 6.321], [3.221, 0.674, 7.5], [8.276, 5.917, 9.303], [1.993, 8.897, 7.117], [6.089, 3.212, 7.037], [9.893, 4.427, 14.016], [8.752, 9.887, 7.382], [2.376, 6.126, 6.551], [6.188, 8.374, 7.872], [5.011, 3.895, 6.034], [3.937, 1.832, 10.001], [2.679, 5.274, 12.12], [4.772, 1.092, 11.202], [9.232, 0.253, 6.082], [8.049, 6.4, 10.849], [2.782, 2.262, 13.238], [0.744, 7.982, 7.643], [3.233, 3.182, 7.852], [9.786, 8.64, 7.554], [1.13, 7.52, 9.184], [7.53, 5.58, 7.876], [8.826, 3.444, 6.661], [0.48, 1.343, 7.7], [0.002, 1.269, 6.14], [3.533, 9.895, 5.29], [2.432, 5.47, 10.524], [3.462, 3.5, 6.253], [7.404, 2.807, 6.19], [4.726, 8.61, 7.254], [8.807, 0.345, 8.701], [3.287, 2.171, 5.346], [3.426, 5.463, 19.057], [3.953, 1.818, 8.401], [1.455, 1.618, 12.522], [2.821, 0.724, 5.893], [9.057, 5.539, 11.876], [9.991, 2.781, 5.733], [0.344, 9.847, 16.807], [9.069, 2.975, 8.203], [10.395, 4.918, 12.547], [6.768, 6.92, 7.454], [9.789, 1.638, 8.76], [0.836, 6.633, 6.713], [0.586, 10.124, 15.195], [7.237, 9.408, 7.208], [4.415, 10.052, 10.888], [10.309, 1.603, 10.303], [9.383, 2.011, 12.815], [3.229, 7.18, 5.64], [1.272, 0.677, 5.379], [6.415, 6.068, 13.773], [4.054, 6.024, 12.517], [6.064, 8.531, 9.482], [0.658, 5.356, 18.798], [8.558, 5.455, 18.833], [3.647, 3.828, 17.018], [9.822, 5.45, 22.66], [1.765, 5.455, 22.7], [7.333, 3.707, 20.892], [9.622, 2.65, 14.974], [0.617, 0.2, 22.28], [6.016, 1.999, 18.847], [9.859, 3.699, 20.703], [1.766, 8.949, 22.7], [6.649, 4.051, 17.365], [4.567, 5.461, 22.641], [9.982, 0.088, 18.563], [3.197, 8.954, 21.165], [2.381, 2.182, 16.862], [2.217, 5.468, 17.459], [3.486, 8.947, 19.013], [4.568, 1.961, 22.643], [2.054, 9.392, 15.156], [9.859, 7.201, 20.704], [4.608, 7.206, 20.683], [8.996, 7.544, 16.895], [5.806, 0.737, 16.744], [8.45, 5.457, 21.188], [0.799, 1.758, 18.285], [8.45, 1.957, 21.187], [0.617, 7.202, 22.282], [7.335, 7.209, 20.892], [5.858, 0.209, 22.275], [4.567, 8.959, 22.639], [2.147, 8.843, 17.333], [0.619, 3.701, 22.282], [2.079, 0.201, 20.882], [4.607, 3.704, 20.687], [5.895, 9.072, 18.377], [0.804, 8.891, 18.921], [9.121, 3.249, 16.837], [5.86, 3.708, 22.275], [6.593, 6.825, 17.375], [8.719, 8.911, 19.064], [7.007, 5.459, 22.704], [3.187, 0.225, 17.107], [2.082, 3.704, 20.885], [9.822, 8.958, 22.659], [7.5, 8.878, 17.084], [7.719, 2.163, 15.063], [1.769, 1.951, 22.699], [6.996, 8.935, 15.219], [5.86, 7.209, 22.272], [8.452, 0.232, 17.2], [1.077, 7.087, 17.014], [4.867, 7.297, 18.597], [10.233, 3.496, 18.486], [3.577, 7.199, 17.056], [3.198, 1.954, 21.168], [7.01, 1.96, 22.71], [7.331, 0.211, 20.893], [4.871, 3.678, 18.644], [7.007, 8.96, 22.705], [3.198, 5.456, 21.167], [4.745, 0.333, 18.478], [2.079, 7.204, 20.88], [8.449, 8.96, 21.186], [8.774, 1.986, 19.037], [0.577, 1.31, 15.323], [1.125, 3.831, 16.795], [4.606, 0.207, 20.686], [9.827, 1.951, 22.656], [9.858, 0.198, 20.7], [10.11, 7.238, 18.522], [7.382, 1.975, 17.245], [8.17, 10.133, 12.312], [1.255, 5.819, 12.775], [5.905, 5.458, 19.233], [2.965, 2.161, 14.823], [6.722, 3.461, 13.072], [8.801, 7.2, 14.402], [4.625, 10.009, 14.786], [9.984, 9.608, 14.171]]}, "structure_after_r2SCAN": {"cell_angstrom": [10.5, 10.5, 28.0], "elements": "Si O O O O O Si O O O O O Si Si O Si O O O Si O O O Si O Si Si Si O O Si Si O Si Si Si O O O Si Si O Si O O Si O O O O O Si O Si O O O O Si O Si O Si O O O O O O O O O O O O O O O Hf Hf O O O O O Hf Hf Hf Hf O O O O O O O Hf O Hf Hf O Hf O Hf Hf O O O O O Hf O O O O O O Hf O O O Hf O O Hf Hf O Hf O O Hf O Hf Hf O Hf O O O O O O Hf Hf Ba O O O Ba Ba Ba O", "tags": "11011111001111111000010010000111011000100000100000101010101000101110011111122212122121211121221121222221222111211212211212111112221221221112221111111111", "positions_angstrom": [[0.148, 2.153, 11.746], [0.38, 3.735, 11.509], [5.498, 1.942, 7.86], [5.426, 8.078, 12.06], [3.031, 1.913, 18.591], [3.598, 7.768, 10.093], [2.515, 6.732, 9.492], [2.888, 3.805, 12.665], [8.62, 5.064, 6.76], [3.021, 6.167, 8.066], [4.178, 1.562, 12.588], [6.402, 5.852, 11.127], [4.878, 8.578, 10.606], [5.568, 6.478, 12.442], [6.331, 1.505, 11.198], [6.649, 5.318, 17.767], [8.228, 7.849, 11.321], [2.45, 4.68, 5.857], [6.457, 4.384, 8.089], [3.416, 8.642, 6.321], [3.221, 0.674, 7.5], [8.27, 5.922, 9.285], [1.993, 8.897, 7.117], [6.089, 3.212, 7.037], [9.77, 4.412, 13.93], [8.752, 9.887, 7.382], [2.376, 6.126, 6.551], [6.188, 8.374, 7.872], [5.011, 3.895, 6.034], [3.867, 1.803, 9.983], [2.607, 5.301, 12.118], [4.806, 1.139, 11.132], [9.232, 0.253, 6.082], [7.976, 6.382, 10.821], [2.791, 2.257, 13.134], [0.744, 7.982, 7.643], [3.233, 3.182, 7.852], [9.786, 8.64, 7.554], [1.116, 7.522, 9.18], [7.53, 5.58, 7.876], [8.826, 3.444, 6.661], [0.48, 1.343, 7.7], [0.002, 1.269, 6.14], [3.533, 9.895, 5.29], [2.411, 5.491, 10.516], [3.462, 3.5, 6.253], [7.404, 2.807, 6.19], [4.726, 8.61, 7.254], [8.807, 0.345, 8.701], [3.287, 2.171, 5.346], [2.971, 5.328, 18.725], [3.953, 1.818, 8.401], [1.547, 1.56, 12.335], [2.821, 0.724, 5.893], [8.98, 5.455, 11.778], [9.991, 2.781, 5.733], [-0.011, 9.711, 16.486], [9.069, 2.975, 8.203], [10.32, 4.883, 12.48], [6.768, 6.92, 7.454], [9.789, 1.638, 8.76], [0.836, 6.633, 6.713], [0.361, 10.043, 14.923], [7.237, 9.408, 7.208], [4.452, 10.071, 10.978], [10.319, 1.591, 10.27], [9.432, 1.958, 12.775], [3.229, 7.18, 5.64], [1.272, 0.677, 5.379], [6.378, 5.978, 13.689], [3.971, 6.067, 12.52], [6.042, 8.566, 9.476], [0.237, 5.179, 18.456], [8.1, 5.336, 18.532], [3.204, 3.702, 16.732], [9.357, 5.293, 22.333], [1.3, 5.299, 22.372], [6.868, 3.551, 20.564], [9.511, 2.635, 14.882], [0.152, 0.044, 21.953], [5.592, 1.856, 18.51], [9.394, 3.543, 20.376], [1.301, 8.793, 22.372], [6.203, 3.913, 17.033], [4.102, 5.305, 22.314], [9.586, -0.092, 18.258], [2.732, 8.798, 20.838], [2.015, 1.992, 16.625], [1.778, 5.298, 17.109], [3.05, 8.757, 18.698], [4.103, 1.804, 22.316], [1.766, 9.212, 14.886], [9.394, 7.045, 20.376], [4.143, 7.05, 20.356], [8.558, 7.406, 16.62], [5.481, 0.531, 16.439], [7.985, 5.301, 20.86], [0.374, 1.597, 18.013], [7.984, 1.801, 20.86], [0.152, 7.046, 21.955], [6.87, 7.053, 20.565], [5.393, 0.053, 21.948], [4.102, 8.802, 22.312], [1.753, 8.653, 17.027], [0.154, 3.545, 21.955], [1.614, 0.045, 20.554], [4.142, 3.548, 20.359], [5.454, 8.905, 18.051], [0.373, 8.714, 18.601], [8.684, 3.212, 16.64], [5.394, 3.552, 21.947], [6.141, 6.689, 17.047], [8.28, 8.766, 18.745], [6.542, 5.303, 22.377], [2.817, 0.044, 16.826], [1.616, 3.548, 20.557], [9.357, 8.801, 22.332], [7.077, 8.756, 16.767], [7.605, 2.034, 14.794], [1.304, 1.794, 22.372], [6.742, 8.859, 14.868], [5.394, 7.053, 21.944], [8.094, 0.085, 16.89], [0.628, 6.923, 16.676], [4.423, 7.123, 18.276], [9.822, 3.327, 18.241], [3.142, 7.018, 16.722], [2.733, 1.798, 20.84], [6.544, 1.804, 22.382], [6.866, 0.054, 20.566], [4.452, 3.538, 18.327], [6.542, 8.804, 22.378], [2.732, 5.3, 20.84], [4.366, 0.169, 18.166], [1.614, 7.048, 20.553], [7.984, 8.804, 20.858], [8.334, 1.825, 18.728], [0.442, 1.211, 15.121], [0.676, 3.612, 16.408], [4.141, 0.051, 20.359], [9.362, 1.795, 22.328], [9.392, 0.041, 20.373], [9.672, 7.07, 18.217], [7.024, 1.829, 16.942], [7.944, 10.166, 12.295], [1.158, 5.824, 12.735], [5.472, 5.309, 18.912], [2.86, 1.979, 14.691], [6.687, 3.469, 12.918], [8.775, 7.182, 14.184], [4.304, 9.841, 14.477], [9.805, 9.597, 13.839]]}, "run_times": ["melt and quench of 2 cells with the learned potential PET-MAD, 64 runs (152 atoms): 2,449 to 5,325 s each on 4 vCPUs (AMD EPYC, Intel Xeon).", "r²SCAN relaxation, 127 runs (152 atoms): 85 to 1,193 s each on 16 vCPUs (AMD EPYC, Intel Xeon).", "HSE06 single point, 4 runs (152 atoms): 328 to 542 s each on 16 vCPUs (AMD EPYC)."]}